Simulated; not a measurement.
{"formula": "K2SrUCl8", "space_group": "P2/m", "property": "relaxed structure and formation energy", "method": {"name": "r²SCAN+U (U = 1 eV on uranium)", "program": "dft", "known_error": "On oxides and halides of Ce and uranium in our tests, it missed measured formation enthalpies by 0.04 eV per atom on average."}, "notes": ["A learned potential took the relaxation's first steps, and DFT finished it. No distortion of lower symmetry was looked for, except any that an order of spins or orbitals brings, so the crystal may be unstable against one.", "The values with spin–orbit coupling rest on a further run, with no atom moved and the spins started along c. All the others leave it out.", "The hull is built from a list of measured and predicted phases of these elements, in the same method. Most of those were relaxed by a learned potential and then loosely by DFT, which in a few left the potential's cell as it was.", "The energies of the metals with a U, and of O₂, F₂ and Cl₂, each have a shift that is fitted to measured formation enthalpies.", "A label such as Cl1 counts that element's sites, in the structure's order.", "The formation energy is relative to bcc K, fcc Sr (ferromagnetic in r²SCAN, unlike the real metal; the moments lower that metal by about 8 meV per Sr atom), uranium's fitted energy and Cl₂'s fitted energy.", "Our list of phases has no other structure of this formula, so none was compared.", "The moments on uranium are the spins alone, without the orbital moment, which opposes the spin and is usually as large or larger. The real moments on uranium, and their order, may be quite different, or they may vanish.", "Uranium has no stable isotope, so this crystal is radioactive.", "The formation energy isn't corrected for spin–orbit coupling.", "In our tests on UO₂, CeO₂ and CeF₃, the gap in r²SCAN+U was about 1 to 3 eV too narrow (against the measured gaps in Chen and Kaltsoyannis, J. Phys. Chem. C 126, 11426, 2022; Lukens et al., Chemical Science, 2023; and Itoh et al., Journal of Luminescence, 2009).", "With spin–orbit coupling a gap in r²SCAN+U is usually too narrow, so it needn't be nearer the real one than the gap without.", "r²SCAN+U can choose the wrong magnetic order, or give one to a crystal that really has none."], "caution": "Some of these results are doubtful; see the notes after them.", "values": {"formation_energy_eV_per_atom": -2.299, "energy_above_hull_meV_per_atom": 70, "band_gap_eV": 1.89, "gap_is_direct": false, "least_direct_gap_eV": 1.9, "density_g_per_cm3": 2.76, "volume_Å3_per_atom": 34.4, "magnetic_order": "ferromagnetic", "kind_of_order_is_decided_in_this_method": false, "net_moment_μB_per_formula_unit": 2.0, "band_gap_with_spin_orbit_eV": 1.78, "dimensions_of_bonding": 3, "is_polar": false, "nearest_neighbours_Å": {"U–Cl": 2.61, "Sr–Cl": 2.77, "K–Cl": 2.99}, "neighbours": {"K": "6 Cl (2 at 2.99, 2 at 3.16 and 2 at 3.22 Å) [KCl₆ octahedron, angles 78 to 101°]", "Sr": "6 Cl (2 at 2.77 and 4 at 3.05 Å) [SrCl₆ octahedron, angles 72 to 108°]", "U": "6 Cl (2 at 2.61 and 4 at 2.66 Å) [UCl₆ octahedron, angles 85 to 95°]", "Cl1": "1 Sr at 2.77 Å and 2 K at 2.99 Å", "Cl2": "1 U at 2.61 Å and 2 K at 3.16 Å", "Cl3": "1 U at 2.66 Å, 1 Sr at 3.05 Å and 1 K at 3.22 Å"}, "lowest_mixture_of_other_formulas": [{"formula": "K2UCl6", "space_group": "P2_1/c", "share_of_atoms": 0.75, "formation_energy_eV_per_atom": -2.212, "structure_is_from": "Alexandria"}, {"formula": "SrCl2", "space_group": "Fm-3m", "share_of_atoms": 0.25, "formation_energy_eV_per_atom": -2.837, "structure_is_from": "the Materials Project"}], "energy_above_that_mixture_meV_per_atom": 70}, "structure": {"cell": {"a": 7.064, "b": 8.853, "c": 6.611, "beta": 92.88}, "sites": [["K", "2i", 0, 0.2464, 0], ["Sr", "1g", 0.5, 0, 0.5], ["U", "1h", 0.5, 0.5, 0.5], ["Cl", "2m", 0.2554, 0, 0.1584], ["Cl", "2n", 0.2808, 0.5, 0.1702], ["Cl", "4o", 0.2882, 0.2779, 0.6393]], "relaxed_in": "r²SCAN+U (U = 1 eV on uranium)", "before_relaxation": {"source": "a calculated one from the Alexandria database", "space_group": "P2/m", "cell": {"a": 6.93, "b": 8.931, "c": 7.102, "beta": 92.47}, "sites": [["K", "2i", 0, 0.2444, 0], ["Sr", "1g", 0.5, 0, 0.5], ["U", "1h", 0.5, 0.5, 0.5], ["Cl", "2m", 0.2314, 0, 0.1966], ["Cl", "2n", 0.2571, 0.5, 0.2093], ["Cl", "4o", 0.3031, 0.2787, 0.6531]]}}, "notes_on_the_results": {"notes": ["The lowest orders that were compared lie within 1 meV per magnetic atom of each other, so in this method the crystal would order only below about 10 K, if at all, unless other pairs of spins couple more strongly.", "Through its 6 Cl, Sr shares edges with 2 U. Through its 6 Cl, U shares edges with 2 Sr. That count leaves out K.", "The magnetic order is undecided, since the lowest states are too close to rank with confidence.", "Occupations of the f shells' natural orbitals, out of 1 for each spin, with U = 1 eV on uranium: U, majority 1.00 × 2, 0.16, 0.12, 0.07, 0.04 × 2 and minority 0.10, 0.09, 0.08, 0.04 × 2, 0.03, 0.00. These 5f orbitals are found without spin–orbit coupling, which would mix them, so the real states are combinations of them.", "The electrons with a U may settle in several states, and this is the lowest that a search found in this cell.", "The band gap is indirect, from the zone-boundary point k = (0, 0, 0.5) to the zone-boundary point k = (0, 0.5, 0.5). Both edges of the gap belong to the majority spin. The least direct gap within one spin lies at the zone-boundary point k = (0, 0.5, 0.5). Here k is in the reciprocal axes of the conventional cell."]}, "run_times": {"relaxation_and_ground_state": ["The learned potential PET-OMat, first guess at the structure, which DFT may not use (12 atoms): 11 s on 4 vCPUs (Intel Xeon).", "r²SCAN+U single point, 8 runs (12 atoms): from 16 s (24 k-points, light settings) to 2.5 min (24 k-points, spin-polarised) on 4 vCPUs (Intel Xeon), summing to 8.2 min.", "r²SCAN+U single point, 16 runs (spin-polarised): from 14 s (12 atoms, 72 k-points, light settings) to 88 s (12 atoms, 96 k-points) on 16 vCPUs, summing to 12 min.", "r²SCAN+U search for the lowest filling of the orbitals, 2 runs (12 atoms, 8 k-points, spin-polarised, light settings): 48 s to 1.7 min each on 4 vCPUs (Intel Xeon).", "r²SCAN+U relaxation, 3 runs (spin-polarised): from 86 s (24 atoms, 12 k-points, 2 steps) to 11 min (24 atoms, 12 k-points, 20 steps) on 16 vCPUs (Intel Xeon), summing to 21 min.", "r²SCAN+U single point with band energies, 2 runs (12 atoms, 96 k-points, spin-polarised): 54 s (bands at 70 k-points) and 69 s (bands at 49 k-points) on 16 vCPUs (Intel Xeon).", "r²SCAN+U single point with band energies (12 atoms, 16 k-points, bands at 16 k-points, spin-polarised): 87 s on 4 vCPUs (Intel Xeon).", "r²SCAN+U+SOC single point with band energies, 2 runs (12 atoms, 16 k-points): 3.5 min (bands at 16 k-points) and 9.1 min (with a search for the band edges over many further k-points) on 16 vCPUs (Intel Xeon).", "Together these used 13 vCPU-hours."]}}